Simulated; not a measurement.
{"material": "AlN with Y on 8.33% of the cation sites, with the dopants in quasi-random arrangement 2, stress-free", "series": ["AlN with 4 Y on cation sites, in a cell of 48 formula units, stress-free: the dopants' arrangement changes", "AlN with 4 X on cation sites, in a cell of 48 formula units, with the dopants in quasi-random arrangement 2, stress-free: the element X changes", "AlN with n Y on cation sites, in a cell of 48 formula units, with the dopants in quasi-random arrangement 2, stress-free: the number n changes"], "method": "Plane-wave PAW DFT in our DFT code, with static nuclei, in a neutral periodic cell of 48 formula units, Al44Y4N48. Structures were searched with the learned potential PET-MAD, which also proposed the steps, and relaxed on r²SCAN+rVV10's forces at the k-point (¼, ¼, ¼). Values in r²SCAN, PBEsol and LDA are each relaxed again in that functional, on its own lattice, and HSE06's are single points on the r²SCAN+rVV10 structures. Energies, gaps and charges are taken on four k-points that include Γ, after a search for lower electronic states, which also tries spin in the main method, and in the others if the gap is narrow. A gap is between the last filled and the first empty level there, a defect's included. The smooth cutoff is centred at 570 eV, or 510 eV in HSE06. The cell's size and c/a are free, and it keeps its hexagonal or cubic shape. The cations are in one fixed quasi-random arrangement. Coordinations are Hoppe's effective ones, with their weighted bond lengths. The layered structure is the wurtzite's own cell, relaxed with each column's mean buckling held at zero, so it needn't be a minimum. Rock salt and zinc blende have a quasi-random arrangement of their own. Two cells' levels are lined up by the mean electrostatic potential at their N atoms. There is no vibrational, surface or interface energy.", "known_errors": ["The checks against measurements give mean differences, for r²SCAN+rVV10 unless another method is named. Our marks were set beforehand. A value's is in brackets, and changes between compositions or stresses have to be within 50% of their size, with 80% going the right way.", "The lattice constant a, against AlScN and GaScN films: 0.8% off on 13 values (mark 1%); the changes are 31% off; 9 of 9 go the right way. This met our marks.", "The ratio c/a, against AlScN, AlBN, GaScN and ZnMgO films: 0.9% off on 20 values (mark 1.5%); the changes are 33% off; 12 of 12 go the right way. This met our marks.", "The HSE06 gap, against AlScN, AlBN, AlYN and ZnMgO films: 12% off on 13 values (mark 10%); the changes are 39% off; 7 of 8 go the right way. This missed our marks.", "The dopant's share past which rock salt is lower than wurtzite, against where it first appears in films: 33% off on 4 values (mark 25%). This missed our marks. It's 49% against 35 to 40% in AlScN, 37% against 58% in ZnMgO, and 19% against 30% in AlCrN.", "Other dopants weren't checked, nor the effects of vacancies or strain.", "VASP's r²SCAN+rVV10 differs by 1% on 7 energies (of 339 meV per formula unit on average).", "In undoped crystals, on 33 energies (of 350 meV per formula unit on average), the differences from the RPA are 3% for r²SCAN+rVV10, 5% for r²SCAN, 9% for PBEsol, 6% for LDA and 4% for HSE06.", "A doped cell's stress-free phases are searched twice, the second time harder. So a lower form may remain.", "Another quasi-random arrangement of the dopants changed 36 energies between phases by 5% on average, and 27 meV per formula unit at most."], "energy_over_the_wurtzite_phase_meV_per_formula_unit": {"layered hexagonal (held flat)": {"r²SCAN+rVV10": 216.4, "r²SCAN": 225.9, "PBEsol": 176.3, "LDA": 174.5, "HSE06": 211.8, "methods_agree_on_the_sign": "yes"}, "rock salt": {"r²SCAN+rVV10": 329.2, "r²SCAN": 370.8, "PBEsol": 230.8, "LDA": 220.8, "HSE06": 320.8, "methods_agree_on_the_sign": "yes"}, "zinc blende": {"r²SCAN+rVV10": 54.2, "r²SCAN": 54.4, "PBEsol": 51.4, "LDA": 52.1, "HSE06": 59.0, "methods_agree_on_the_sign": "yes"}}, "lowest_of_these": {"r²SCAN+rVV10": "wurtzite", "r²SCAN": "wurtzite", "PBEsol": "wurtzite", "LDA": "wurtzite", "HSE06": "wurtzite"}, "changes": {"from": "AlN with Y on 8.33% of the cation sites, stress-free", "the wurtzite phase's own energy, in meV per formula unit": {"r²SCAN+rVV10": 7.6, "r²SCAN": 7.6, "PBEsol": 6.2, "LDA": 6.4, "HSE06": 7.5, "methods_agree_on_the_sign": "yes"}, "the layered hexagonal (held flat) phase's energy over the wurtzite phase's, in meV per formula unit": {"r²SCAN+rVV10": 0.0, "r²SCAN": 0.0, "PBEsol": 0.3, "LDA": 0.2, "HSE06": 0.0, "methods_agree_on_the_sign": "too close to tell"}, "the rock salt phase's energy over the wurtzite phase's, in meV per formula unit": {"r²SCAN+rVV10": -7.6, "r²SCAN": -7.5, "PBEsol": -6.1, "LDA": -6.4, "HSE06": -7.5, "methods_agree_on_the_sign": "yes"}, "the zinc blende phase's energy over the wurtzite phase's, in meV per formula unit": {"r²SCAN+rVV10": -6.7, "r²SCAN": -6.7, "PBEsol": -5.4, "LDA": -5.5, "HSE06": -6.7, "methods_agree_on_the_sign": "yes"}, "the wurtzite phase's gap, in eV": {"r²SCAN+rVV10": 0.09, "r²SCAN": 0.09, "PBEsol": 0.1, "LDA": 0.1, "HSE06": 0.09, "methods_agree_on_the_sign": "yes"}, "the wurtzite phase's last filled and first empty levels, in eV": {"HSE06": [-0.1, -0.01]}}, "phases": {"wurtzite": {"search": "PET-MAD relaxed 51 starts, of which 51 kept this phase, and r²SCAN+rVV10 refined 2.", "r²SCAN+rVV10": {"a_A": 3.164, "c_A": 5.028, "c_over_a": 1.589, "mean_u": 0.3838, "least_and_most_buckling_of_a_column_A": [0.42, 0.65], "volume_per_cation_site_A3": 21.8, "by_element": {"Al": {"coordination": 4.0, "bond_A": 1.9, "bader_charge_e": 2.5}, "Y": {"coordination": 4.0, "bond_A": 2.179, "bader_charge_e": 1.96}, "N": {"coordination": 3.8, "bond_A": 1.908, "bader_charge_e": -2.45}}}, "r²SCAN": {"a_A": 3.168, "c_A": 5.036}, "PBEsol": {"a_A": 3.172, "c_A": 5.033}, "LDA": {"a_A": 3.147, "c_A": 4.993}, "gap_eV": {"r²SCAN+rVV10": 4.27, "r²SCAN": 4.29, "PBEsol": 3.59, "LDA": 3.82, "HSE06": 5.05}}, "layered hexagonal (held flat)": {"r²SCAN+rVV10": {"a_A": 3.351, "c_A": 4.236, "c_over_a": 1.264, "mean_u": 0.5, "least_and_most_buckling_of_a_column_A": [0.0, 0.0], "volume_per_cation_site_A3": 20.59, "by_element": {"Al": {"coordination": 4.5, "bond_A": 1.956, "bader_charge_e": 2.52}, "Y": {"coordination": 4.9, "bond_A": 2.196, "bader_charge_e": 1.95}, "N": {"coordination": 4.4, "bond_A": 1.966, "bader_charge_e": -2.47}}}, "r²SCAN": {"a_A": 3.354, "c_A": 4.243}, "PBEsol": {"a_A": 3.362, "c_A": 4.233}, "LDA": {"a_A": 3.336, "c_A": 4.193}, "gap_eV": {"r²SCAN+rVV10": 3.25, "r²SCAN": 3.28, "PBEsol": 2.75, "LDA": 2.81, "HSE06": 3.99}, "last_filled_and_first_empty_levels'_shifts_from_the_wurtzite_phase_eV": {"HSE06": [1.13, 0.07]}}, "rock salt": {"search": "PET-MAD relaxed 51 starts, of which 51 kept this phase, and r²SCAN+rVV10 refined 2.", "r²SCAN+rVV10": {"a_A": 4.132, "volume_per_cation_site_A3": 17.64, "by_element": {"Al": {"coordination": 5.8, "bond_A": 2.04, "bader_charge_e": 2.53}, "Y": {"coordination": 6.0, "bond_A": 2.233, "bader_charge_e": 1.97}, "N": {"coordination": 5.7, "bond_A": 2.05, "bader_charge_e": -2.48}}}, "r²SCAN": {"a_A": 4.137}, "PBEsol": {"a_A": 4.139}, "LDA": {"a_A": 4.105}, "gap_eV": {"r²SCAN+rVV10": 3.41, "r²SCAN": 3.44, "PBEsol": 2.83, "LDA": 2.8, "HSE06": 4.12}, "last_filled_and_first_empty_levels'_shifts_from_the_wurtzite_phase_eV": {"HSE06": [0.83, -0.1]}}, "zinc blende": {"search": "PET-MAD relaxed 51 starts, of which 51 kept this phase, and r²SCAN+rVV10 refined 2.", "r²SCAN+rVV10": {"a_A": 4.438, "volume_per_cation_site_A3": 21.85, "by_element": {"Al": {"coordination": 4.0, "bond_A": 1.901, "bader_charge_e": 2.49}, "Y": {"coordination": 4.0, "bond_A": 2.186, "bader_charge_e": 1.95}, "N": {"coordination": 3.8, "bond_A": 1.908, "bader_charge_e": -2.44}}}, "r²SCAN": {"a_A": 4.443}, "PBEsol": {"a_A": 4.446}, "LDA": {"a_A": 4.411}, "gap_eV": {"r²SCAN+rVV10": 3.49, "r²SCAN": 3.54, "PBEsol": 2.89, "LDA": 2.91, "HSE06": 4.2}, "last_filled_and_first_empty_levels'_shifts_from_the_wurtzite_phase_eV": {"HSE06": [-0.02, -0.88]}}}, "r²SCAN+rVV10_structure_of_the_wurtzite_phase": {"cell_A": [[9.492, 0.0, 0.0], [0.0, 10.96, 0.0], [0.0, 0.0, 10.057]], "fractional_positions": {"Al": "0.9958 0.9998 0.9996; 0.1583 0.2458 0.0001; 0.0003 0.1664 0.2508; 0.1611 0.4173 0.2563; 0.9988 0.0004 0.4999; 0.1653 0.2477 0.4997; 0.0036 0.1673 0.7495; 0.1571 0.4113 0.7443; 0.9951 0.4982 0.0000; 0.1599 0.7585 0.0009; 0.0011 0.6667 0.2483; 0.1634 0.9182 0.2500; 0.9989 0.5023 0.4999; 0.1622 0.7532 0.5002; 0.0031 0.6673 0.7509; 0.1637 0.9191 0.7499; 0.3297 0.0070 0.9979; 0.5037 0.2407 0.0027; 0.3294 0.1599 0.2493; 0.3301 0.0007 0.5007; 0.4932 0.2490 0.5028; 0.3263 0.1673 0.7510; 0.5020 0.4164 0.7464; 0.3258 0.6716 0.2627; 0.4970 0.9166 0.2584; 0.3293 0.5006 0.5109; 0.5006 0.7499 0.5009; 0.3262 0.6739 0.7417; 0.4981 0.9171 0.7432; 0.6707 0.0028 0.0069; 0.8378 0.2508 0.0074; 0.6685 0.1597 0.2513; 0.8395 0.4204 0.2499; 0.6684 0.9936 0.4955; 0.8392 0.2535 0.4947; 0.8416 0.4196 0.7500; 0.6818 0.4967 0.9938; 0.8397 0.7466 0.9995; 0.6746 0.6702 0.2570; 0.8368 0.9150 0.2503; 0.6701 0.5001 0.5071; 0.8371 0.7497 0.5004; 0.6739 0.6639 0.7444; 0.8350 0.9089 0.7485", "Y": "0.5043 0.4171 0.2488; 0.3239 0.4993 0.9832; 0.5073 0.7583 0.9968; 0.6709 0.1638 0.7456", "N": "0.9984 0.0017 0.1900; 0.1661 0.2505 0.1918; 0.0010 0.1650 0.4386; 0.1647 0.4153 0.4474; 0.9966 0.0009 0.6909; 0.1655 0.2467 0.6878; 0.9955 0.1622 0.9412; 0.1374 0.4010 0.9296; 0.0020 0.5004 0.1907; 0.1642 0.7544 0.1924; 0.0007 0.6667 0.4380; 0.1648 0.9184 0.4402; 0.0014 0.5055 0.6881; 0.1610 0.7559 0.6873; 0.0034 0.6656 0.9425; 0.1625 0.9229 0.9405; 0.3307 0.9951 0.1896; 0.4984 0.2255 0.1892; 0.3306 0.1655 0.4386; 0.4989 0.4191 0.4667; 0.3301 0.0010 0.6899; 0.4780 0.2560 0.6875; 0.3282 0.1719 0.9415; 0.5239 0.4035 0.9402; 0.3116 0.5125 0.2030; 0.4994 0.7478 0.2182; 0.3295 0.6675 0.4534; 0.4963 0.9177 0.4455; 0.3282 0.5016 0.7053; 0.5010 0.7474 0.6949; 0.3136 0.6873 0.9244; 0.5015 0.9474 0.9296; 0.6675 0.9925 0.1974; 0.8340 0.2518 0.1983; 0.6667 0.1663 0.4484; 0.8331 0.4196 0.4387; 0.6697 0.9748 0.6792; 0.8577 0.2626 0.6804; 0.6759 0.1657 0.9642; 0.8388 0.4110 0.9392; 0.6914 0.5140 0.1816; 0.8365 0.7521 0.1903; 0.6696 0.6659 0.4473; 0.8364 0.9146 0.4386; 0.6714 0.4972 0.6934; 0.8395 0.7464 0.6886; 0.6908 0.6557 0.9292; 0.8312 0.9132 0.9412"}}, "run_times": ["one phase's search with PET-MAD, and its r²SCAN+rVV10 relaxations in our DFT code, 6 runs (96 atoms): 110 to 279 s each on 8 vCPUs (AMD EPYC 9755, Intel Xeon).", "one route's r²SCAN+rVV10 relaxations and elastic bands in our DFT code, with starts and steps from PET-MAD (96 atoms): 642 s on 8 vCPUs (AMD EPYC 9755).", "r²SCAN+rVV10 single points in our DFT code, with a search for lower electronic states and Bader charges (96 atoms): 630 s on 8 vCPUs (AMD EPYC 9755).", "the phases, bands and saddle relaxed again in r²SCAN, in our DFT code, with steps from PET-MAD (96 atoms): 397 s on 8 vCPUs (AMD EPYC 9755).", "r²SCAN single points in our DFT code, with a search for lower electronic states (96 atoms): 251 s on 8 vCPUs (AMD EPYC 9755).", "the phases, bands and saddle relaxed again in PBEsol, in our DFT code, with steps from PET-MAD (96 atoms): 268 s on 8 vCPUs (AMD EPYC 9755).", "PBEsol single points in our DFT code, with a search for lower electronic states (96 atoms): 89 s on 8 vCPUs (AMD EPYC 9755).", "the phases, bands and saddle relaxed again in LDA, in our DFT code, with steps from PET-MAD (96 atoms): 269 s on 8 vCPUs (AMD EPYC 9755).", "LDA single points in our DFT code, with a search for lower electronic states (96 atoms): 50 s on 8 vCPUs (AMD EPYC 9755).", "HSE06 single points in our DFT code, with a search for lower electronic states (96 atoms): 29 s on one H100."]}